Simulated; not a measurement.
{"formula": "Al3BC3", "space_group": "P6_3cm", "property": "point defect", "of": {"defect": "Si on Al's site", "site": ["Al", "2a", 0, 0, 0]}, "method": {"name": "HSE06 supercell at one k-point, with the atoms held where r²SCAN left them after a search in PBEsol, and corrected for its size", "program": "VASP 6.6.1, with our DFT code for the band gap and the permittivities, and pydefect 0.10.1 for the correction"}, "notes": ["Only the nearest neighbours are listed, so longer bonds may be left out.", "The remaining notes are on the crystal's structure and ground state.", "The gap in r²SCAN is typically 20 to 30% too narrow, by our tests."], "caution": "Some of these results are doubtful; see the notes after them.", "values": {"host_band_gap_eV": 2.58, "stable_charges": null, "transition_levels": [{"charges": "+1/-1", "above_valence_band_eV": null, "below_conduction_band_eV": null}]}, "structure": {"cell": {"a": 5.901, "c": 15.854}, "sites": [["Al", "2a", 0, 0, 0], ["Al", "4b", "1/3", "2/3", 0.0288], ["Al", "6c", 0.3201, 0, 0.1442], ["Al", "6c", 0.3474, 0, 0.8894], ["B", "2a", 0, 0, 0.2767], ["B", "4b", "1/3", "2/3", 0.2608], ["C", "2a", 0, 0, 0.186], ["C", "2a", 0, 0, 0.3665], ["C", "4b", "1/3", "2/3", 0.1702], ["C", "4b", "1/3", "2/3", 0.3512], ["C", "6c", 0.3331, 0, 0.0169]], "relaxed_in": "r²SCAN", "starting_structure": "a calculated one from the Alexandria database"}, "ground_state": {"method": "r²SCAN", "program": "our DFT code", "energy_above_hull_meV_per_atom": 0, "magnetic_order": "none"}, "notes_on_the_results": {"notes": ["Charges from +1 to −1 were calculated, in a supercell of 126 atoms whose images lie 10.2 Å apart. There, at one mean-value k-point, away from Γ, VASP relaxed 13 defect structures with PBEsol, and then, with r²SCAN, the best at each charge that the defect held. A relaxation stops, often at its first step in the second functional, once it is predicted to gain under 4 meV more in the first or 8 meV in the second, and that gain is counted. One that runs out of steps may have up to 50 meV left. The size correction (after Kumagai and Oba) uses a static permittivity of 8.8 to 16.7 by axis. Of three sites it is on the one that is lowest at a charge of +1, by 0.09 and 0.28 eV in PBEsol. Its other charges were started only there, and on another site its levels may differ. Of the four sites that Al has, only three were calculated.", "VASP then ran HSE06 on two of the defect's structures and on the perfect cell, with the atoms held. Those are the states that were stable in r²SCAN or might become so, and the hybrid hasn't tested any other charge. The valence-band top is the perfect cell's highest level, moved by r²SCAN's step from its k-point to the true top, and the gap of 2.6 eV is HSE06's by our DFT code.", "As the Fermi level rises through the gap, the defect's charge seems to go from +1 to −1. (+1/−1) isn't settled: at a charge of 0, the search for a trapped electron found only one that has at most a quarter of its orbital on any one atom, and whose depth this method can't give. Whatever that state's energy, the charges +1 and −1 cross 2.33 eV above the valence-band top and 0.24 eV below the conduction-band bottom, so the donor level is at least that deep. The charge of −1 may not be stable at all, since the state at a charge of 0 may lie lower.", "Counting from the valence-band top, the study from r²SCAN's energies, in the same gap, has (+1/−1) unsettled at 2.43 eV. Not all of that study's levels are settled.", "At a charge of +1, it has 4 C at 1.89 to 1.96 Å, where Al had 4 C at 1.98 to 2.12 Å. At a charge of −1, it has 4 C at 1.86 to 1.97 Å, where Al had 4 C at 1.98 to 2.12 Å.", "HSE06 often makes so wide a gap too narrow, by a few tenths of an eV or, in the widest, by over 2 eV, so levels may lie further from one edge or both than is given, and one just inside the true gap may be missed."], "on_the_method": {"known_error": "Twenty donors' levels were 0.13 eV from measured ones on average, but the eight deeper than 0.1 eV were 0.3 off and the worst 1.2."}}, "run_times": {"this_property": ["Our DFT code, r²SCAN single point (42 atoms, 32 k-points): 20 s on 4 vCPUs (Intel Xeon).", "Our DFT code, HSE06 single point with band energies (42 atoms, 32 k-points, bands at 1 k-point): 2.8 min on 16 vCPUs (Intel Xeon).", "Our DFT code, r²SCAN single point with band energies (42 atoms, 50 k-points, bands at 4 k-points): 18 s on 16 vCPUs (Intel Xeon).", "Our DFT code, r²SCAN DFPT Γ-point phonons, permittivity and Born charges with their ground state (42 atoms, 50 k-points, further k-points of its own for the field's response): 4.0 min on 16 vCPUs (Intel Xeon).", "pydefect, finite-size charge corrections, 20 runs: 2 to 9 s each on 4 vCPUs (AMD EPYC), summing to 81 s.", "Its runs, timed or not, include those on the perfect crystal, and the semilocal search for the defect's structures."]}}